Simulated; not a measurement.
{"formula": "Al2SiO4(OH)2", "space_group": "Pnma", "property": "the thermal expansion, the Grüneisen parameter, and the volume and bulk modulus when warm", "method": {"name": "quasi-harmonic phonons, starting from the crystal as relaxed in r²SCAN", "program": "The DFT code; the learned potential PET-OMAD; the learned potential PET-MAD; the learned potential PET-OMat", "settings": {"functional": "r2SCAN", "axes": false}, "run_in": "r²SCAN", "by_quantity": ["bulk modulus: r²SCAN, Reuss's bound at 300 K", "Grüneisen parameter: r²SCAN, quasi-harmonic to first order, at 300 K", "heat capacity: r²SCAN, quasi-harmonic to first order, at constant pressure, with the electrons' part, if any, at 300 K", "linear thermal expansion: r²SCAN, quasi-harmonic to first order, at 300 K; a mean over directions", "mean linear thermal expansion: r²SCAN, quasi-harmonic to first order; a mean over directions"], "in_general": "Phonons at a few wavevectors are calculated with the crystal pulled and pushed, after relaxing it in the chosen functional. Grüneisen's relation gives the expansion, at the volume of 0 K. Further anharmonicity and magnetic disorder are left out. For 50 simple crystals at 300 K, PBEsol and r²SCAN were typically 5–10% off measurement, and one time in ten a quarter off (Adachi, 2009; Corruccini and Gniewek, 1961; others). The DFT code gives the forces and stresses. Our own scripts take the compliance and the phonons by finite differences, and sum over the modes. Learned potentials, on structures that they relaxed, usually guide the choice of wavevectors and swelling.", "caveats": ["This first-order formula was chosen here over the full quasi-harmonic one because it matched measured expansions better, and this crystal may have been among those compared.", "The real crystal has each H in one of two places at random. This is an ordered model of it."]}, "caution": "Some of these results are doubtful; see the notes after them.", "values": {"mean_linear_thermal_expansion_at_300_K_by_r²SCAN_in_10⁻⁶/K": 6.3, "mean_linear_thermal_expansion_from_300_to_1000_K_by_r²SCAN_in_10⁻⁶/K": 8.4, "mean_Grüneisen_parameter_at_300_K_by_r²SCAN": 1.02, "thermal_pressure_coefficient_at_300_K_by_r²SCAN_in_MPa/K": 2.97, "Reuss_bulk_modulus_at_300_K_by_r²SCAN_in_GPa": "155.9 (and 163.3 at 0 K without vibrations)", "heat_capacity_at_constant_pressure_at_300_K_by_r²SCAN_in_J/(K·mol_of_atoms)": 14.5, "volume_at_300_K_with_vibrations_by_r²SCAN_in_Å³_per_atom": "8.21 (and 8.11 without them)", "mean_linear_thermal_expansion_at_300_K_in_the_full_quasi-harmonic_approximation_by_r²SCAN_in_10⁻⁶/K": 6.4, "share_of_the_positive_part_of_the_expansion_at_300_K_that_modes_with_a_negative_Grüneisen_parameter_cancel_by_r²SCAN_in_%": 0}, "structure": {"cell": {"a": 8.957, "b": 8.529, "c": 4.669}, "sites": [["Al", "8d", 0.1299, 0.0807, 0.0955], ["H", "8d", 0.222, 0.1355, 0.5528], ["Si", "4c", 0.4391, 0.25, 0.8982], ["O", "4c", 0.0298, 0.25, 0.2957], ["O", "4c", 0.2544, 0.25, 0.9316], ["O", "8d", 0.0078, 0.5951, 0.2124], ["O", "8d", 0.2483, 0.5624, 0.907]], "relaxed_in": "r²SCAN", "starting_structure": "a calculated one from the Open Quantum Materials Database"}, "notes_on_the_results": {"notes": ["Thermal expansion, quasi-harmonic to first order, in the DFT code with r²SCAN. The phonons are frozen waves at one special wavevector, in a supercell of 176 atoms, with the crystal pulled and pushed by up to 0.8%. As a check, a set that samples the zone more coarsely (2 special wavevectors, in supercells of up to 88 atoms) gives a mean coefficient of 6.3 × 10⁻⁶/K and a mean Grüneisen parameter of 1.02. Both sets were chosen from the lattice alone, since none of the learned potentials could guide the choice.", "At 300 K the mean linear coefficient is 6.3 × 10⁻⁶/K. The mean coefficient is 1.5 at 100 K, 4.4 at 200 K, 7.4 at 400 K, 8.1 at 500 K, 8.8 at 700 K, 9.3 at 1000 K and 9.5 at 1300 K, and averages 8.4 from 300 to 1000 K. The modes and the stiffness are kept as at 0 K, so a real crystal's coefficient usually rises further when hot.", "At 300 K the coefficient is the mean Grüneisen parameter, 1.02, times the heat capacity, 2.92 J/(K cm³), over three times the bulk modulus, 157.5 GPa by Reuss's bound, all at the volume that zero-point motion gives at 0 K. The first two multiply to the thermal pressure coefficient, by which the pressure rises at fixed volume: 2.97 MPa/K. The full quasi-harmonic approximation, which lets the crystal soften as it swells and here, as a simplification, takes each frequency as a straight line in the strain, gives 6.4 × 10⁻⁶/K, and in insulators tends to overshoot.", "The lowest third of the modes, at 266 cm⁻¹ on average and with 55% of their kinetic energy on O, have a Grüneisen parameter of 1.03, and add 3.2 × 10⁻⁶/K to the mean coefficient. For the middle third (503 cm⁻¹, 64% on O) those are 1.05 and 2.3, and for the highest (1408 cm⁻¹, 44% on O) 0.90 and 0.8. In the coarser set of wavevectors the parameters differ from these by up to 0.01, and the frequencies by up to 1%. Modes with a negative Grüneisen parameter cancel under 1% of what the rest adds. In the coarser set that share is 0%.", "Zero-point motion changes the static crystal's volume by +1.03%, and warming to 300 K by a further +0.27%, which makes 8.21 Å³ per atom. That takes the bulk modulus from the static crystal's 163.3 GPa to 155.9. The heat capacity at 300 K is 14.4 J/(K·mol of atoms) at constant volume, and 14.5 at constant pressure.", "The calculated modes' frequencies follow, in cm⁻¹ at the volume of 0 K, with each one's Grüneisen parameter under an even pressure in brackets. At q = (1/4, 1/4, 1/4): 113 (0.69), 118 (0.64), 123 (1.00), 131 (0.69), 136 (1.05), 151 (1.14), 174 (1.05), 180 (1.28), 188 (1.03), 194 (1.16), 198 (1.58), 217 (1.13), 218 (0.93), 232 (1.13), 238 (1.00), 241 (1.22), 245 (0.91), 252 (1.12), 260 (0.77), 268 (0.85), 269 (1.00), 276 (0.80), 279 (0.87), 287 (1.01), 292 (1.08), 296 (1.13), 300 (0.81), 305 (0.88), 310 (1.12), 317 (1.03), 318 (1.07), 321 (1.21), 330 (0.95), 337 (1.26), 338 (0.91), 345 (1.04), 348 (1.04), 355 (1.29), 358 (1.09), 364 (1.15), 368 (1.23), 376 (1.13), 377 (1.00), 382 (1.01), 386 (1.18), 390 (0.98), 394 (1.04), 399 (1.15), 404 (1.36), 407 (1.12), 420 (1.10), 420 (1.37), 423 (0.98), 430 (1.01), 435 (1.27), 441 (1.00), 442 (1.31), 446 (1.07), 448 (1.02), 460 (0.79), 461 (1.06), 465 (1.09), 470 (1.17), 473 (1.01), 479 (0.80), 481 (1.27), 492 (0.79), 496 (0.88), 501 (1.28), 506 (1.26), 512 (1.31), 526 (1.16), 539 (0.80), 545 (0.96), 552 (0.89), 558 (1.01), 568 (0.79), 581 (0.91), 586 (0.86), 596 (0.84), 608 (0.84), 609 (0.81), 611 (1.08), 618 (1.00), 621 (1.05), 637 (1.04), 646 (0.82), 651 (0.99), 656 (1.18), 659 (0.92), 665 (1.02), 675 (1.03), 700 (0.98), 706 (1.00), 717 (0.93), 721 (0.94), 735 (0.86), 737 (0.95), 740 (0.90), 745 (0.92), 812 (0.96), 819 (0.98), 828 (1.00), 832 (1.05), 835 (1.02), 838 (1.01), 852 (0.95), 859 (0.93), 883 (1.01), 892 (0.99), 907 (0.95), 913 (0.97), 944 (0.87), 948 (0.89), 967 (0.82), 970 (0.89), 1081 (0.14), 1083 (0.14), 1093 (0.09), 1095 (0.11), 1193 (0.41), 1197 (0.45), 1200 (0.44), 1215 (0.41), 3761 (−0.03), 3762 (−0.03), 3764 (−0.02), 3765 (−0.02), 3792 (0.03), 2 × 3794 (0.03), 3797 (0.03). Here q is in the reciprocal axes of the conventional cell.", "In DFT the crystal is stable at the wavevectors that were calculated, at the volume that it has at rest. But in the learned potentials PET-OMAD, PET-MAD and PET-OMat, which relax the structure in place of DFT, the crystal has imaginary modes of 117i, 113i and 94i cm⁻¹ at rest or under a slight strain. None of the distortions that DFT tried, frozen in with nothing relaxed, lowers its energy noticeably. If it has a very soft mode after all, DFT's wavevectors miss what that adds. Left out are defects, melting and other changes of phase, and any anharmonicity beyond the modes' shift with strain."], "on_the_method": {"caveats": ["In DFT the crystal is stable at the wavevectors that were calculated, at the volume that it has at rest. But in the learned potentials PET-OMAD, PET-MAD and PET-OMat, which relax the structure in place of DFT, the crystal has imaginary modes of 117i, 113i and 94i cm⁻¹ at rest or under a slight strain."]}}, "run_times": {"this_calculation": ["The learned potential PET-OMAD, relaxation, and quasi-harmonic phonons in supercells (44-atom unit cell): 2.6 min on 16 vCPUs (Intel Xeon).", "The learned potential PET-MAD, relaxation, and quasi-harmonic phonons in supercells (44-atom unit cell): 3.7 min on 16 vCPUs (Intel Xeon).", "The learned potential PET-OMat, relaxation, and quasi-harmonic phonons in supercells (44-atom unit cell): 2.6 min on 16 vCPUs (Intel Xeon).", "The learned potential PET-MAD, search for soft phonons and shears in small supercells, with nothing relaxed (44-atom unit cell, 8 irreducible q-points): 3.1 min on 4 vCPUs (AMD EPYC).", "The learned potential PET-OMat, search for soft phonons and shears in small supercells, with nothing relaxed (44-atom unit cell, 8 irreducible q-points): 2.5 min on 4 vCPUs (AMD EPYC).", "r²SCAN single point, 260 runs: from 5 s (44 atoms, 72 k-points) to 87 s (176 atoms, 8 k-points) on 16 vCPUs, summing to 2.1 h.", "Together these used 36 vCPU-hours."]}}